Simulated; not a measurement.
{"film": "amorphous InGaZnO₄ of low density (5.53 g/cm³)", "defect": "one F in place of an O", "series": "F atoms in place of O in amorphous InGaZnO₄ of low density (5.53 g/cm³), from site to site", "method": "Plane-wave PAW DFT in our DFT code, at the one k-point (¼, ¼, ¼) and at the film's own fixed lattice. r²SCAN found the structures, with the middle of a smooth cutoff at 330 eV in the searches and then at 540 eV. HSE06, DD-PBE0 and HISS are single points at those structures, at 510 eV. DD-PBE0 has 1/ε∞ = 0.292 of exact exchange, by the film's calculated ε∞, and HISS is a double range-separated hybrid. An even number of electrons was relaxed without spin, and then tested for a lower magnetic state in r²SCAN, but not in the hybrids. \"HSE06, relaxed\" is no single point, but has each structure converged again in HSE06. At each charge DFT relaxed starting structures about the site. Where a first round of those gave a form of the wanted sort, with an even number of electrons, a learned potential proposed more. The lowest form of that sort was taken, which needn't be the lowest in the cell. Where hops were searched, it then settled, step by step, into any lower minimum that it reaches with its charge kept, either over less than 0.2 eV or, if that minimum is no hop away, by a way no higher than its lowest hop. The film wasn't annealed about it. At +1 it's the ion F⁻ at the chosen O's site, or within 2.5 Å of it. At −1, r²SCAN searched for a form that traps two further electrons on metals, of which one lies within 4.2 Å of that site or of the ion. Where there is none, or the level (+1/−1) lies over the conduction edge, it's a shallow donor as far as this search shows, and any such trap is at most metastable. Its starts had the ion at or beside its site, so that form and level are for an ion that has had no time to diffuse away. Parting into a neutral vacancy and a distant ion is often lower, and is estimated apart, where both were calculated. That adds the vacancy's formation energy to that of the added ion that is its cell's lowest in r²SCAN, with no interaction or barrier. Charge 0 wasn't searched, since all three traps of one electron that we tested gave it to the band in a larger cell. A formation energy has the Fermi level at the same method's conduction edge, counts F from ½F₂ and O from ½O₂ at rest, and has Kumagai and Oba's correction for a charge's images. A level (q/q′) is the Fermi level at which those charges' lowest forms tie. Unless they say otherwise, levels are counted from the same method's conduction edge in the perfect cell, with its atoms at rest, so a positive one is in the band. The valence edge is that cell's highest filled level, and a level under it means that the holes would rather be in the band. Two charges' forms may lie at different places, and what is calculated from both then includes the energy of that move. The edges are from a 2×2×2 mesh through Γ. Electrons that spread over more than a quarter of the atoms are the band's, and give no value. Atoms' charges and spins, lengths and harmonic wavenumbers are r²SCAN's, the last with all but the defect's own atoms held. A free energy adds the ideal gases, those atoms' modes and an O₂'s spin states, less the chosen O's three modes for each O of the film that those atoms include or replace, and no other change in the film's vibrations or edges. To see whether the glass itself had relaxed, each of r²SCAN's forms was undone and relaxed, which can miss a gain. A form one hop away wasn't, and may include one. It's the end of a hop that was recorded, and others may end lower. In, Ga and Zn count as bonded to O, F or N within 2.65, 2.35 and 2.5 Å, and to Cl within 0.35 more. Two anions are bonded within 2.1 Å, or 2.3 with Cl. A metal's count of O leaves out an added O₂. Its bond to O is broken or made if it passes that length by 0.15 Å on both sides. Coordinates are in Å from the middle of the defect's anions, or from the O that has most of a lone hole, as are a form's distances to the chosen site and to other forms. The film's change leaves out any atom that is added or taken out, with its bonds.", "film's_making": "The film is modelled by 8 cubic, periodic and stoichiometric cells of 168 atoms, with no surface and no hydrogen of their own. A learned potential cooled each from a melt, at 10 K/ps from 1,900 to 700 K, in a swollen box that it then released, which left it less dense, with wider voids. r²SCAN relaxed the cells to zero pressure, though a cube keeps a shear stress of about 1 GPa, and aged them: it put a vacancy (neutral, and +2) or a proton at each O, or a hydride beside each metal atom, relaxed, undid that and relaxed again, and kept any form that was over 0.04 eV lower with no O–O or metal–metal bond. A wider search can still find lower ones. A sputtered or ALD film isn't made so, and its structure may differ.", "known_errors": "At 30 sites of ten such defects in three compositions, r²SCAN's search was repeated with up to twice the starts and other random shakes. Of their 55 forms, 51 kept their energy within 0.05 eV. The other four differed by 0.3 to 0.5 eV (20 to 35% of r²SCAN's mean gap), two each way, so a search can miss a lower form. The two that fell were among the five traps beside F or Cl, so the level (+1/−1) may well be too high, there by 0.15 eV. In cells four times as large, relaxed again in r²SCAN at the lower cutoff and with no new search, 55 formation energies moved by 0.13 eV, and 39 levels by 0.12 (root mean squares; both about 9% of that gap). Those of charged added O, of two holes and of two trapped electrons moved by up to 0.5. At the same structures, 16 r²SCAN levels differed in VASP by 0.04 eV, and 47 formation energies by 0.08 (root mean squares; 3 and 6% of that gap). From each method's conduction edge, 27 two-electron levels of added O, and of N, F or Cl in an O's place, lay on average 0.60 eV higher in r²SCAN than in the RPA with G₀W₀'s edge, and 0.42 higher in HSE06 (20 and 14% of G₀W₀'s gap). DD-PBE0's and HISS's differed from the RPA's by 2 and 4% of it (root mean squares).", "lab_check": "No energy or level of this defect in an amorphous film was compared with a measurement, so those and their trends with composition are unchecked. In crystals, the enthalpies of making ZnF₂ and GaF₃ from their metals' oxides and F₂, with O₂ given off, were compared with measured ones, at 298 K and with r²SCAN's harmonic modes. HSE06's were 2.5% off (0.05 eV for each F; a root mean square), within our bar of 0.2 eV, r²SCAN's and DD-PBE0's 3%, and HISS's 6%. In crystalline In₂O₃ and ZnO, r²SCAN's search found no form that traps further electrons. That agrees with measured films of In₂O₃ and (Mg,Zn)O, in which F is a shallow donor, though most of their F gives no carrier. HSE06's gap of amorphous InGaZnO₄ is 21% under measured ones, and DD-PBE0's and HISS's are 8 to 9% over.", "cell": {"atoms": "In24 Ga24 Zn24 O96", "side_Å": 13.09, "film's_density_g/cm³": 5.53}, "site": "cell 5, site 152 (In2Zn2), an O that was chosen at random, apart from its cell's others", "that_O_in_the_perfect_film": {"its_metals_(and_how_many_O_each_has)": "Zn at 2.07 Å (4 O), In at 2.09 Å (5 O), In at 2.15 Å (5 O), Zn at 2.17 Å (5 O)", "Bader_charge_e": -1.28, "electron's_potential_energy_over_the_mean_at_O_eV": 0.23, "atoms_within_3.5_Å_of_it_xyz": "O 0.00 0.00 0.00; Zn 0.17 2.04 -0.31; In -1.00 -0.21 1.82; In 2.12 -0.14 -0.29; Zn -0.50 -2.06 -0.48; O 1.85 1.90 0.53; O -1.08 -1.26 -2.15; O 1.64 -2.33 -0.22; O -1.77 -2.14 1.29; O 0.51 2.12 -2.26; O -2.79 0.86 1.29; O 0.52 -1.59 2.78; O 2.84 -0.41 1.68; O -0.16 1.03 3.19"}, "cell's_gap_eV": {"r²SCAN": 1.24, "HSE06": 2.42, "DD-PBE0": 3.53, "HISS": 3.3, "HSE06, relaxed": 2.49}, "calculated_static_permittivity_in_the_correction": 11.0, "charges": [{"charge": "+1", "starting_structures": "24", "it_is": "a fluoride ion", "its_anions": [{"atom": "F", "its_metals_(and_how_many_O_each_has)": "In at 2.17 Å (4 O), In at 2.27 Å (4 O), Zn at 2.35 Å (4 O)", "Bader_charge_e": -0.8}], "from_the_chosen_site_Å": 0.14, "film's_change": {"furthest_move": "Zn by 0.46 Å"}, "atoms_within_3.5_Å_xyz": "F 0.00 0.00 0.00; In -1.11 -0.26 1.85; In 2.22 -0.14 -0.46; Zn -0.51 -2.23 -0.56; Zn 0.34 2.48 -0.44; O 1.87 1.83 0.35; O -0.98 -1.24 -2.17; O 1.61 -2.28 -0.38; O -1.74 -2.14 1.12; O 0.54 -1.59 2.61; O -2.78 0.85 1.15; O -0.13 1.02 3.05; O 0.56 2.16 -2.35; O 2.86 -0.40 1.51", "its_own_atoms'_wavenumbers_cm⁻¹": [336, 268, 187], "formation_energy_eV": {"r²SCAN": -1.15, "HSE06": -0.91, "DD-PBE0": -0.47, "HISS": -0.61, "HSE06, relaxed": -0.88}, "of_which_the_images'_correction_in_r²SCAN_eV": 0.14, "to_add_for_a_free_energy_eV": {"against": "1 bar of F₂ and 0.2 bar of O₂", "100 °C": -0.07, "250 °C": -0.1, "400 °C": -0.13}}, {"charge": "−1", "starting_structures": "41, of which 25 shared their charge with a band, or had no bond to hold it", "it_is": "a fluoride ion, with two electrons trapped near it", "its_anions": [{"atom": "F", "its_metals_(and_how_many_O_each_has)": "In at 2.13 Å (4 O), Zn at 2.13 Å (3 O), Zn at 2.25 Å (4 O)", "Bader_charge_e": -0.77}], "trapped_electrons": {"of_the_highest_filled_level": "In with 4 O has 31% (and gains 0.85 e)"}, "from_the_chosen_site_Å": 0.16, "film's_change": {"furthest_move": "In by 2.90 Å", "move_over_0.5_Å": "1 In", "bonds_broken": "2 In–O", "bonds_made": "1 In–O"}, "atoms_within_3.5_Å_xyz": "F 0.00 0.00 0.00; In 2.11 -0.20 -0.25; Zn 0.12 2.11 -0.27; Zn -0.74 -2.11 -0.24; O 1.76 1.82 0.55; O -1.18 -1.28 -1.95; O 1.53 -2.31 -0.13; O 0.43 1.97 -2.23; O -2.95 0.71 1.21; O 2.74 -0.43 1.74; O -1.91 -2.52 1.24; O -0.28 1.16 3.24", "its_own_atoms'_wavenumbers_cm⁻¹": [368, 272, 180], "trapped_electrons'_Kohn–Sham_level_from_the_conduction_edge_eV": {"r²SCAN": 0.04, "HSE06": -0.39, "DD-PBE0": -1.27, "HISS": -0.72}, "formation_energy_eV": {"r²SCAN": 0.37, "HSE06": 0.19, "DD-PBE0": -0.2, "HISS": 0.07}, "of_which_the_images'_correction_in_r²SCAN_eV": 0.11, "to_add_for_a_free_energy_eV": {"against": "1 bar of F₂ and 0.2 bar of O₂", "100 °C": -0.07}}], "between_the_charges'_forms_in_r²SCAN_Å": {"+1 and −1": 0.3}, "levels_from_the_conduction_edge_eV": {"(+1/−1)": {"r²SCAN": 0.76, "HSE06": 0.55, "DD-PBE0": 0.14, "HISS": 0.34}}, "stablest_of_these_charges_at_the_conduction_edge,_before_any_hop": {"r²SCAN": "+1", "HSE06": "+1", "DD-PBE0": "+1", "HISS": "+1"}, "those_methods_agree_on_it": true, "formation_energy_of_this_site's_bare_vacancy,_before_any_settling_elsewhere,_by_charge_eV": {"+2": {"r²SCAN": 3.12, "HSE06": 3.48, "DD-PBE0": 4.5, "HISS": 4.65, "HSE06, relaxed": 3.55}, "0": {"r²SCAN": 3.41, "HSE06": 3.2, "DD-PBE0": 3.29, "HISS": 3.63, "HSE06, relaxed": 3.19}}, "energy_of_filling_it_from_½F₂,_with_electrons_at_the_conduction_edge_eV": {"from charge 0 to +1": {"r²SCAN": -4.56, "HSE06": -4.11, "DD-PBE0": -3.77, "HISS": -4.25, "HSE06, relaxed": -4.06}, "from charge +2 to +1": {"r²SCAN": -4.28, "HSE06": -4.4, "DD-PBE0": -4.98, "HISS": -5.27, "HSE06, relaxed": -4.43}}, "if_it_parts_into_that_vacancy_and_a_distant_ion": {"added_ions_compared_in_this_cell": 2}, "notes": ["At charge −1, in r²SCAN, the highest filled level lies over the conduction edge or within 0.3 eV of it, so in a larger cell the band may take its electrons.", "At charge −1, relaxing in HSE06 led to another structure, with a move of 0.6 Å, so that has no value.", "At charge −1, the film doesn't go back once the defect is undone, but in r²SCAN stays 0.52 eV over where it began.", "In r²SCAN, HSE06, DD-PBE0 and HISS it's a shallow donor here, unless the ion can leave its site behind, and this form at −1 is at most metastable."], "note_on_the_runs": "A run of rough relaxations has up to four, with the time of all and the steps of the longest.", "run_times": ["rough r²SCAN relaxations of a search, in our DFT code, 28 runs (168 atoms): 101 to 1,663 s each on 4 vCPUs (AMD EPYC, Intel Xeon).", "relaxations with a learned potential, and not DFT (168 atoms): 7 s on one shared H100.", "r²SCAN relaxation and single point, in our DFT code, 4 runs (168 atoms): 176 to 655 s each on 8 vCPUs (AMD EPYC, Intel Xeon).", "single points in HSE06, DD-PBE0, HISS, with the search for lower states, in our DFT code, 2 runs (168 atoms): 42 to 44 s each on one H100.", "HSE06 relaxation and single point, in our DFT code, 2 runs (168 atoms): 30 to 37 s each on one H100.", "r²SCAN force constants by finite differences, in our DFT code, 3 runs (168 atoms): 208 to 625 s each on 8 vCPUs (AMD EPYC, Intel Xeon).", "the molecule F₂ in each method, with its modes, in our DFT code (2 atoms): 455 s on 8 vCPUs (Intel Xeon).", "the molecule O₂ in each method, in our DFT code (2 atoms): 229 s on 8 vCPUs (AMD EPYC).", "rough r²SCAN relaxations of a search, in our DFT code (168 atoms): 53 s on 8 vCPUs (AMD EPYC).", "single points in HSE06, DD-PBE0, HISS, with the search for lower states, in our DFT code (168 atoms): 41 s on one H200.", "HSE06 relaxation and single point, in our DFT code (168 atoms): 25 s on one H200.", "single points in r²SCAN, HSE06, DD-PBE0, HISS, with the search for lower states, in our DFT code (168 atoms): 127 s on one H200.", "single points in HSE06, with the search for lower states, in our DFT code (168 atoms): 36 s on one H200."]}